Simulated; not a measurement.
{"formula": "HgZnCl2", "space_group": "I4/mcm", "property": "refractive index and optical absorption", "method": {"name": "r²SCAN+rVV10 by independent particles, moved to HSE06's gap, without excitons, local fields, phonons or spin–orbit coupling", "program": "dft", "known_error": "In our tests on 54 crystals with direct gaps over 1.2 eV, it missed the refractive index measured below the gap by 3% on average, while Abbe numbers were about a quarter too high, and absorption near the edge was often only half the measured."}, "notes": ["Local fields would lower the index and the absorption most for light polarised perpendicular to its chains. If p, d or f levels of Hg form a band edge, spin–orbit coupling mixes them, which can brighten a weak or forbidden transition, though not one that parity forbids, and can shrink the spread between polarisations.", "Coordinates of k are in the reciprocal axes of the conventional cell."], "caution": "Some of these results are doubtful; see the notes after them.", "values": {"refractive_index_at_long_wavelengths": 2.33, "electronic_permittivity": 5.95, "refractive_index_at_589_nm": 1.75, "refractive_index_at_589_nm_by_polarisation": {"across c": 1.89, "along c": 1.49}, "birefringence_at_long_wavelengths": 1.496, "birefringence_at_589_nm": 0.398, "abbe_number": null, "onset_of_direct_absorption_at_1_per_μm_eV": 1.38, "onset_above_band_gap_eV": 0.5, "onset_of_direct_absorption_at_10_per_μm_eV": 1.59, "direct_absorption_at_589_nm_per_μm": 26, "efficiency_of_an_ideal_solar_cell_0.5_μm_thick_by_direct_absorption_percent": 18.7}, "structure": {"cell": {"a": 9.008, "c": 6.069}, "sites": [["Hg", "4c", 0, 0, 0], ["Zn", "4b", 0, 0.5, 0.25], ["Cl", "8h", 0.134, 0.634, 0]], "relaxed_in": "r²SCAN+rVV10", "starting_structure": "a calculated one from the Alexandria database"}, "ground_state": {"method": "r²SCAN+rVV10", "program": "dft", "energy_above_hull_meV_per_atom": 160, "magnetic_order": "none"}, "notes_on_the_results": {"notes": ["Every transition is moved up by 0.25 eV, which makes the least direct gap 1.10 eV, as in HSE06. The band gap in HSE06 is 0.89 eV, and without phonons nothing is absorbed between the two.", "The transition across r²SCAN+rVV10's least direct gap, at the zone-boundary point k = (0.5, 0.5, 0), is weak: its Kane energy 2|p|²/m is 0.02 eV, as a mean over polarisations (0.03 across c and 0.00 along c). The first transition at that point whose mean Kane energy is 1 eV or more lies 0.64 eV higher.", "Some polarisation reaches 1 per μm at 1.37 eV, and at 3.38 eV all of them do, a spread of 2.02 eV. By axis, it is first reached at 3.38 eV across c and 1.37 eV along c.", "Up to 8 eV, the mean ε₂, smoothed by 0.1 eV, has peaks of 14 at 1.7 eV, 1.8 at 5.1 eV and 3.7 at 6.4 eV.", "Light of 589 nm lies above the direct gap, so the index there is the real part of a complex one, which we haven't tested and which can change fast with the wavelength. The mean index doesn't rise from 656 nm to 486, where it is 2.09 and 1.53, so it has no Abbe number.", "The mean indices, the absorption, its onsets and the efficiency are from n and k averaged over the three principal polarisations, whose permittivities are the eigenvalues of the complex tensor. The electronic permittivity is the mean of those eigenvalues in the static limit, and so needn't be the mean index squared. At 589 nm the three polarisations have indices of 1.49, 1.89 and 1.89, and coefficients 4πk/λ of 77, 0.16 and 0.16 per μm. Where the polarisations differ much, a real film or powder can be far from their mean, depending on its grains' size and orientation. For the first polarisation, ε₁ is negative, and a flat face would reflect 69% of the light, so the coefficient says how fast light dies away inside the crystal, and not how much of a beam is absorbed. Strong transitions at lower photon energies push at least one polarisation's ε₁ near or below zero there. Local fields and those transitions' lifetimes would move and weaken that resonance, so the values at this wavelength are only rough.", "Sunlight (AM1.5G) offers 52.1 mA/cm² above the band gap of 0.89 eV, of which a film 500 nm thick on a mirror, with no reflection at its front, absorbs 34.5 by direct transitions. With only the radiative loss of a perfect absorber with that gap, a film's efficiency would be 18.7%.", "Spin–orbit coupling, which is left out, narrows the least direct gap by 0.05 eV, and may move the onsets by as much.", "The onsets share the error of HSE06's gap. In our tests on 27 semiconductors to which it gave under 1 eV, HSE06 missed the measured gap by 0.2 eV on average.", "The remaining notes are on the crystal's structure and ground state.", "At its size, the gap in r²SCAN+rVV10 is typically 20 to 40% too narrow, by our tests, and can be under half the real one."]}, "run_times": {"this_property": ["HSE06 single point with band energies (8 atoms, 81 k-points, bands at 2 k-points): 21 s on 16 vCPUs (Intel Xeon).", "r²SCAN+rVV10 single point with independent-particle optics (8 atoms, 160 k-points, 80-point k-mesh for the optics, 90 bands, k·p interpolation between the k-points): 83 s on 4 vCPUs (Intel Xeon).", "r²SCAN+rVV10 single point with independent-particle optics (8 atoms, 160 k-points, 1 k-point for the optics, 14 empty bands): 46 s on 4 vCPUs (Intel Xeon).", "Together these used 14 vCPU-minutes."]}}